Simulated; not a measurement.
{"formula": "BaZnCl4", "space_group": "Pbcn", "property": "electronic permittivity and Born charges", "method": {"name": "HSE06 perturbation theory, with the ions held, on the structure from r²SCAN+rVV10", "program": "dft", "known_error": "In our tests of HSE06 on 19 crystals without moments, the electronic permittivity was typically 2% from the measured one, and at worst 35% too low."}, "notes": ["The indices and the reflectance, at normal incidence, hold well below the gap and above the vibrations, and the polarisability is by Clausius and Mossotti's relation. A single permittivity is a mean over directions, and the single index and the reflectance follow from the mean electronic permittivity. The principal indices are listed lowest first, and the birefringence is their spread.", "Tensors have x along a and y in the plane of a and b, and a Born tensor is that of the atom at its site's listed position, with a row for each direction of the field. An element's sites are numbered in the structure's order.", "The structure's stability wasn't tested in HSE06.", "The remaining notes are on the crystal's structure and ground state.", "The gap of a halide in r²SCAN+rVV10 is typically 25 to 35% too narrow, by our tests."], "structure": {"cell": {"a": 6.487, "b": 15.28, "c": 6.755}, "sites": [["Ba", "4c", 0, 0.1291, 0.25], ["Zn", "4c", 0, 0.3897, 0.25], ["Cl", "8d", 0.1425, 0.299, 0.0189], ["Cl", "8d", 0.2458, 0.037, 0.9071]], "relaxed_in": "r²SCAN+rVV10", "starting_structure": "a measured one from the Crystallography Open Database"}, "values": {"electronic_permittivity": 2.86, "refractive_index": 1.69, "principal_refractive_indices": [1.683, 1.69, 1.699], "birefringence": 0.017, "reflectance_below_the_gap": 0.066, "electronic_polarisability_Å3_per_formula_unit": 15.3, "electronic_permittivity_tensor": [[2.86, 0, 0], [0, 2.89, 0], [0, 0, 2.83]], "born_charges_e": [{"site": "Ba", "mean": 2.69, "tensor": [[2.58, 0, 0.11], [0, 2.89, 0], [0.16, 0, 2.59]]}, {"site": "Zn", "mean": 2.02, "tensor": [[2.07, 0, 0.09], [0, 1.97, 0], [0.13, 0, 2.01]]}, {"site": "Cl1", "mean": -1.17, "tensor": [[-1.06, -0.03, 0.5], [-0.01, -1.26, -0.02], [0.46, -0.01, -1.2]]}, {"site": "Cl2", "mean": -1.18, "tensor": [[-1.27, -0.32, 0.35], [-0.37, -1.17, -0.02], [0.36, -0.06, -1.09]]}]}, "ground_state": {"method": "r²SCAN+rVV10", "program": "dft", "energy_above_hull_meV_per_atom": 0, "magnetic_order": "none"}, "run_times": {"this_property": ["HSE06 single point (24 atoms, 9 k-points): 22 s on 16 vCPUs (AMD EPYC).", "HSE06 DFPT permittivity and Born charges with their ground state (24 atoms, 9 k-points, further k-points of its own for the field's response): 79 s on 32 vCPUs (AMD EPYC).", "Together these used 48 vCPU-minutes."]}}